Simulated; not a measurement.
{"formula": "SrScAu", "space_group": "P4/nmm", "property": "electric field gradients and quadrupole couplings", "method": {"name": "r²SCAN", "program": "dft", "known_error": "These runs use the DFT code's usual PAW data, as the ground state did."}, "notes": ["The gradients are for atoms at rest. Vzz is the tensor's principal value of largest size. A coupling is the size of eQVzz/h, for the isotope's tabulated quadrupole moment Q (Stone, IAEA, INDC(NDS)-0833, 2021).", "Spin–orbit coupling is left out, which can move the gradients at and beside Au. In our tests it moved some heavy elements' by next to nothing, and Bi's in Bi₂Se₃ by over half.", "The gradients are those of the magnetic state, whose order, uneven filling of the orbitals or slight distortion can give a site a gradient or an asymmetry that the structure's symmetry forbids. Where it makes a site's atoms differ, the largest is given. An NQR line leaves out the hyperfine field of that order, which would split it."], "caution": "Some of these results are doubtful; see the notes after them.", "values": {"sites": {"Sr": {"Vzz_1e21_V_per_m2": -1.05, "asymmetry": 0.0, "isotope": "87Sr", "quadrupole_coupling_size_MHz": 7.71, "highest_NQR_line_MHz": 1.29}, "Sc": {"Vzz_1e21_V_per_m2": 1.18, "asymmetry": 0.0, "isotope": "45Sc", "quadrupole_coupling_size_MHz": 6.27, "highest_NQR_line_MHz": 1.34}, "Au": {"Vzz_1e21_V_per_m2": -12.9, "asymmetry": 0.0, "Vzz_axis": "along c", "isotope": "197Au", "quadrupole_coupling_size_MHz": 171, "highest_NQR_line_MHz": 85.4}}}, "structure": {"origin_choice": 2, "cell": {"a": 4.734, "c": 7.656}, "sites": [["Sr", "2c", 0.25, 0.25, 0.3637], ["Sc", "2a", 0.75, 0.25, 0], ["Au", "2c", 0.25, 0.25, 0.8053]], "relaxed_in": "r²SCAN", "starting_structure": "a calculated one from the Alexandria database"}, "ground_state": {"method": "r²SCAN", "program": "dft", "energy_above_hull_meV_per_atom": 67, "magnetic_order": "ferromagnetic", "kind_of_order_is_decided_in_this_method": false}, "notes_on_the_results": {"notes": ["By Löwdin's projections in the DFT code, Au's d orbitals hold 9.57 electrons, and dxy + dx²−y² − (dxz + dyz)/2 − dz² is −0.02, with z along the axis of Vzz. These counts move charge from anions to cations, so they compare only between sites with like neighbours, and to about 0.03 electron. A positive imbalance makes Vzz more positive, but uneven p orbitals, which aren't counted, often outweigh it.", "The gradient at Au is less sure than the known error says. Those of linear gold(I) were 11 to 38% too small, and those of square-planar gold(III) up to 1.9 mm/s off, most of all where the measured one is near zero.", "At Sr and Sc, a coarser mesh of k-points may change the gradient by up to a quarter, or by 0.04 × 10²¹ V/m² where it is small.", "The remaining notes are on the crystal's structure and ground state.", "The magnetic order is undecided, since the lowest states are too close to rank with confidence. DFT often gives a metal weak moments that the real one lacks, so this one's may not be real.", "Spin–orbit coupling takes the ground state's largest spin moment from 0.17 to 0.11 μB."]}, "run_times": {"this_property": ["r²SCAN single point with electric field gradients (6 atoms, 2,268 k-points, spin-polarised): 5.5 min on 4 vCPUs (Intel Xeon).", "r²SCAN single point with electric field gradients on a coarser k-mesh as a check (6 atoms, 1,210 k-points, spin-polarised): 71 s on 4 vCPUs (Intel Xeon).", "r²SCAN single point (6 atoms, 512 k-points, spin-polarised): 57 s on 4 vCPUs (AMD EPYC).", "Together these used 31 vCPU-minutes."]}}